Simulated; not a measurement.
{"formula": "CsOH·3H2O", "space_group": "P2_1/c", "property": "relaxed structure and formation energy", "method": {"name": "r²SCAN+rVV10", "program": "dft", "known_error": "On molecular and organic crystals with hydrogen in our tests, none with a Hubbard U, it put 14 formation energies 0.1 eV per atom below their measured enthalpies, and made volumes 5% too small, on average. Its competing phases and elements may have used one too. Put on one zero, their energies agreed within 0.13 meV per atom in nine of ten, but about one magnetic run in fifty ended in another state."}, "notes": ["The hull is built from a list of measured and predicted phases of these elements, in the same method. Most of those were relaxed by a learned potential and then loosely by DFT, which in a few left the potential's cell as it was.", "The formation energy leaves out zero-point energy, which matters with so much hydrogen.", "A label such as O1 counts that element's sites, in the structure's order.", "The formation energy is relative to bcc Cs, O₂ molecules and H₂ molecules.", "Our list of phases has no other structure of this formula, so none was compared.", "The gap in r²SCAN+rVV10 is typically 20 to 30% too narrow, by our tests."], "values": {"formation_energy_eV_per_atom": -1.223, "energy_above_hull_meV_per_atom": 0, "cohesive_energy_eV_per_atom": 3.6, "band_gap_eV": 5.33, "gap_is_direct": true, "least_direct_gap_eV": 5.33, "density_g_per_cm3": 2.78, "volume_Å3_per_atom": 10.17, "magnetic_order": "none", "dimensions_of_bonding": 1, "is_polar": false, "nearest_neighbours_Å": {"O–H": 0.98, "Cs–O": 3.05}, "neighbours": {"Cs": "13 O at 3.05 to 3.90 Å [3 more O at 4.06 to 4.15 Å]", "O1": "2 H at 0.99 Å (104° apart) and 4 Cs at 3.05 to 3.57 Å", "O2": "2 H at 0.99 Å (105° apart) and 3 Cs (1 at 3.08, 1 at 3.41 and 1 at 3.71 Å)", "O3": "1 H at 0.98 Å and 2 Cs at 3.27 and 3.68 Å (Cs–O–Cs 123°)", "O4": "2 H at 1.02 Å (107° apart) and 4 Cs at 3.57 to 3.90 Å", "H1, H2, H4, H5, H6 and H7": "1 O at 0.99 to 1.02 Å, facing 1 O at 1.53 to 1.72 Å (O–H···O 171 to 178°)", "H3": "1 O at 0.98 Å, facing 1 O at 1.82 Å (O–H···O 174°)"}, "lowest_mixture_of_other_formulas": [{"formula": "CsOH·2H2O", "space_group": "Pca2_1", "share_of_atoms": 0.75, "formation_energy_eV_per_atom": -1.265, "structure_is_from": "the Materials Project"}, {"formula": "H2O", "space_group": "R-3", "share_of_atoms": 0.25, "formation_energy_eV_per_atom": -1.067, "structure_is_from": "the Materials Project"}], "energy_above_that_mixture_meV_per_atom": -7}, "measured": ["Measured at an unlisted temperature: a = 8.637 Å, b = 5.984 Å, c = 12.487 Å and β = 126.83° (Mootz and Rütter, Zeitschrift für anorganische und allgemeine Chemie 608, 123, 1992; COD 1535495). The relaxed volume is 5.5% smaller. In the measured cell, the relaxed fractional coordinates put every atom but H within 0.15 Å of its measured place, and every H within 0.36 Å. A measured place of H is often rough, above all where it was found with X-rays, which hardly see H and put it too near the atom that it is bonded to.", "Measured: volume 10.76 Å³/atom (diffraction)."], "structure": {"cell": {"a": 8.597, "b": 5.923, "c": 12.125, "beta": 127.78}, "sites": [["Cs", "4e", 0.1822, 0.1578, 0.2428], ["O", "4e", 0.002, 0.7067, 0.0973], ["O", "4e", 0.2696, 0.6281, 0.4361], ["O", "4e", 0.3042, 0.5345, 0.111], ["O", "4e", 0.4957, 0.1831, 0.1369], ["H", "4e", 0.1129, 0.1207, 0.4807], ["H", "4e", 0.1152, 0.6448, 0.1048], ["H", "4e", 0.3013, 0.6491, 0.0518], ["H", "4e", 0.3419, 0.5129, 0.5102], ["H", "4e", 0.3532, 0.6577, 0.4073], ["H", "4e", 0.4294, 0.6295, 0.263], ["H", "4e", 0.4235, 0.1724, 0.6268]], "relaxed_in": "r²SCAN+rVV10", "before_relaxation": {"source": "a measured one from the Crystallography Open Database", "space_group": "P2_1/c", "cell": {"a": 8.637, "b": 5.984, "c": 12.487, "beta": 126.83}, "sites": [["Cs", "4e", 0.1766, 0.1515, 0.2394], ["O", "4e", 0.0064, 0.6995, 0.103], ["O", "4e", 0.2715, 0.6371, 0.4354], ["O", "4e", 0.3029, 0.5161, 0.1115], ["O", "4e", 0.4951, 0.1621, 0.142], ["H", "4e", 0.08, 0.147, 0.458], ["H", "4e", 0.081, 0.662, 0.091], ["H", "4e", 0.308, 0.6, 0.07], ["H", "4e", 0.33, 0.53, 0.501], ["H", "4e", 0.346, 0.653, 0.414], ["H", "4e", 0.438, 0.612, 0.281], ["H", "4e", 0.447, 0.19, 0.629]]}}, "notes_on_the_results": {"notes": ["DFT reaches this structure both by itself and after a learned potential has taken the relaxation's first steps. No distortion of lower symmetry was looked for, except any that an order of spins or orbitals brings, so the crystal may be unstable against one.", "Its volume ends 6% smaller than in the measured structure from which it began. The calculation leaves out thermal and zero-point expansion.", "The strongest bonds, judged by their lengths, form chains and separate H₂O groups, and the shortest contact between those is O–H at 1.53 Å. Between atoms other than H it is O–O at 2.55 Å.", "The relaxed crystal is itself among the listed phases, one from the Materials Project, and the Materials Project or the COD lists a sample in its space group.", "No moments survive from a start with parallel spins.", "The band gap is direct, at Γ."]}, "run_times": {"relaxation_and_ground_state": ["The learned potential PET-MAD, first guess at the structure, which DFT may not use (48 atoms): 17 s on 4 vCPUs (Intel Xeon).", "r²SCAN+rVV10 single point, 2 runs (48 atoms, 24 k-points, spin-polarised): 11 s each on 16 vCPUs (AMD EPYC).", "r²SCAN+rVV10 relaxation, 5 runs (48 atoms): from 10 s (24 k-points, 2 steps) to 21 s (24 k-points, 10 steps) on 16 vCPUs (AMD EPYC), summing to 76 s.", "r²SCAN+rVV10 single point with band energies, 2 runs (48 atoms, 24 k-points): 11 s (bands at 21 k-points) and 18 s (bands at 72 k-points) on 16 vCPUs (AMD EPYC).", "Together these used 35 vCPU-minutes."]}}